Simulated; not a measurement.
{"formula": "Pd5SnTe", "space_group": "P4/mmm", "property": "band gap", "method": {"name": "HSE06, without phonons or spin–orbit coupling", "program": "dft", "known_error": "In our tests HSE06 closed several narrow gaps, of up to 0.3 eV, and an optical one of 0.75 eV. A zero can also be false where the real crystal has a lower symmetry."}, "notes": ["The calculation keeps the crystal's symmetry, so it could miss a gap that needs orbitals or charges to order, or atoms to pair."], "values": {"band_gap_eV": 0.0, "band_gap_with_spin_orbit_eV": null}, "structure": {"cell": {"a": 4.157, "c": 7.162}, "sites": [["Pd", "1a", 0, 0, 0], ["Pd", "4i", 0, 0.5, 0.2625], ["Sn", "1c", 0.5, 0.5, 0], ["Te", "1b", 0, 0, 0.5]], "relaxed_in": "r²SCAN", "starting_structure": "a calculated one from the Alexandria database"}, "ground_state": {"method": "r²SCAN", "program": "dft", "energy_above_hull_meV_per_atom": 38, "band_gap_eV": 0.0, "band_gap_with_spin_orbit_eV": 0.0, "magnetic_order": "none"}, "notes_on_the_results": {"notes": ["HSE06 with spin–orbit coupling wasn't run, since so plain a metal would have no gap with it either."]}, "run_times": {"this_property": ["HSE06 single point with band energies (7 atoms, 128 k-points, bands at 5 k-points): 19 s on 16 vCPUs (AMD EPYC).", "HSE06 single point (7 atoms, 128 k-points): 12 s on 16 vCPUs (AMD EPYC).", "Together these used 8.3 vCPU-minutes."]}}